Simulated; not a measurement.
{"formula": "V2NiSi", "space_group": "P4/mmm", "property": "orbital make-up of the electronic states", "method": {"name": "r²SCAN, with Löwdin's projections of the states", "program": "our DFT code", "known_error": "In our tests on 61 crystals, our DFT code and VASP agreed within 0.05 eV on a centre and 1 point on a share nine times in ten, but another choice of orbitals often changes a share by 10 to 60% of itself, and typically moves a centre by 0.1 eV, or by 0.3 for an early metal's d and 0.7 for a metal's p."}, "notes": ["Our DFT code projects the states on free atoms' orbitals, made orthogonal by Löwdin's method, and our own script averages over energy, so counts and shares are approximate.", "A shell's centre is the mean energy of the middle 80% of its filled states, over all its element's atoms, and its marks are the means around their 10% and 90% points. Its count includes its share of the bonds, so a formally empty shell has one too.", "Energies are from the Fermi level, and states are counted down to −12 eV, or −17 for V 3d and Si 3p. A shell may have gaps between its marks, so its centre is a mean and needn't be a level. Weight in a distant band can pull a mark far out, and the centre too.", "Densities of states are of both spins, and are converged to about 5%, except beside narrow peaks and in dips. Those at the Fermi level are averaged over about 0.1 eV, so beside a steep edge they take in its tail.", "The rest of the states lies in shells that aren't named, such as most elements' outer s, or in no orbital, as between the atoms. Most metals' empty p shells aren't projected on, so their neighbours' counts and shares take in part of that weight.", "The remaining notes are on the crystal's structure and ground state.", "r²SCAN can give a metal moments that are too large, or that the real one lacks, and can choose the wrong order."], "values": {"filled_shells": {"V 3d": {"electrons_per_atom": 4.0, "centre_eV": -1.9, "lower_mark_eV": -4.4, "upper_mark_eV": -0.4}, "Ni 3d": {"electrons_per_atom": 8.8, "centre_eV": -2.28, "lower_mark_eV": -3.8, "upper_mark_eV": -0.8}, "Si 3p": {"electrons_per_atom": 3.2, "centre_eV": -4.08, "lower_mark_eV": -6.2, "upper_mark_eV": -1.4}}, "states_at_the_fermi_level_per_eV_per_atom": 0.6, "mean_states_per_eV_per_atom_in_ranges_from_the_fermi_level": {"−1.5 to 0 eV": 1.03, "−0.3 to 0 eV": 0.88, "0 to 0.3 eV": 0.4, "0 to 1.5 eV": 0.59}, "shares_at_the_fermi_level_percent": {"V 3d": 61, "Ni 3d": 21, "Si 3p": 6, "the rest": 12}, "states_at_the_fermi_level_per_eV_per_atom_of_its_element": {"V 3d": 0.73, "Ni 3d": 0.51, "Si 3p": 0.14}}, "structure": {"cell": {"a": 3.491, "c": 3.997}, "sites": [["V", "2e", 0, 0.5, 0.5], ["Ni", "1a", 0, 0, 0], ["Si", "1c", 0.5, 0.5, 0]], "relaxed_in": "r²SCAN", "starting_structure": "a calculated one from the Alexandria database"}, "ground_state": {"method": "r²SCAN", "program": "our DFT code", "energy_above_hull_meV_per_atom": 51, "magnetic_order": "antiferromagnetic"}, "notes_on_the_results": {"notes": ["Within 1.5 eV of the Fermi level the density of states, per eV and atom and averaged over about 0.1 eV, is highest (1.48) at the lower end of that range. Within 1.5 eV of the Fermi level it is lowest (0.33) at +0.35 eV."]}, "run_times": {"this_property": ["Our DFT code, r²SCAN single point with density of states (8 atoms, 500 k-points, 3,249-point k-mesh for the density of states, spin-polarised): 20 s on 16 vCPUs (AMD EPYC)."]}}